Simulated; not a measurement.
{"formula": "Li5La5Si4N12", "space_group": "P-4b2", "property": "point defect", "of": {"defect": "Tb on La's site", "site": ["La", "8i", 0.1178, 0.8773, 0.2672]}, "method": {"name": "r²SCAN supercell at one k-point, searched from several starting structures in PBEsol, corrected for its size, and set against HSE06's band edges, with the 4f electrons of Tb held in the core, as many as Tb³⁺ has", "program": "VASP 6.6.1, with our DFT code for the band edges and the permittivity, and pydefect 0.10.1 for the correction", "known_error": "This sort of defect wasn't checked systematically, but donors' levels deeper than 0.1 eV were 0.4 eV from measured ones on average, and anion vacancies' 0.6 eV; any level at which the 4f shell of Tb gains or loses an electron is missing, and so is any charge that needs one; formation energies were 0.5 eV off for Schottky and Frenkel pairs, nearly all in halides, and a like calculation of neutral oxygen vacancies was 0.8 eV off."}, "notes": ["N₂ is taken as no richer than at 1000 K and 1 bar, and all else is at 0 K.", "An electron that might trap itself beside it wasn't sought. Only the nearest neighbours are listed, so longer bonds may be left out. HSE06 often makes so wide a gap too narrow, by a few tenths of an eV or, in the widest, by over 2 eV, so levels may lie further from one edge or both than is given, and one just inside the true gap may be missed. The edges' error also passes into the formation energies of charged states, and of those with a shallow or localised carrier.", "The remaining notes are on the crystal's structure and ground state.", "The gap in r²SCAN is typically 20 to 30% too narrow, by our tests."], "caution": "Some of these results are doubtful; see the notes after them.", "values": {"host_band_gap_eV": 3.54, "stable_charges": [0], "transition_levels": [], "formation_energy_with_fermi_level_at_valence_band_top_eV": {"0": 0.24}, "formation_energy_with_fermi_level_in_mid_gap_eV": 0.24, "growth_for_these_energies": {"favours_the_defect": "most", "chemical_potentials_from_elements_at_0_K_eV": {"Tb": -1.71, "La": -1.24}, "in_equilibrium_with": ["solid Li₂SiN₂ from our own calculations", "solid TbN from the Materials Project", "solid LiSi₂N₃ from the Materials Project"]}}, "structure": {"cell": {"a": 11.043, "c": 5.586}, "sites": [["Li", "2c", 0, 0.5, 0], ["Li", "8i", 0.1153, 0.293, 0.1443], ["La", "2d", 0, 0.5, 0.5], ["La", "8i", 0.1178, 0.8773, 0.2672], ["Si", "8i", 0.1105, 0.7323, 0.7628], ["N", "4g", 0.2128, 0.7128, 0], ["N", "4h", 0.1722, 0.6722, 0.5], ["N", "8i", 0.0301, 0.3325, 0.8051], ["N", "8i", 0.1062, 0.8909, 0.734]], "relaxed_in": "r²SCAN", "starting_structure": "a calculated one from the Materials Project"}, "ground_state": {"method": "r²SCAN", "program": "our DFT code", "energy_above_hull_meV_per_atom": 0, "magnetic_order": "none"}, "notes_on_the_results": {"notes": ["Charges from +2 to −2 were calculated, in a supercell of 104 atoms whose images lie 11.2 Å apart. There, at one mean-value k-point, away from Γ, VASP relaxed 17 defect structures with PBEsol, and then, with r²SCAN, the best at each charge that the defect held. A relaxation stops, often at its first step in the second functional, once it is predicted to gain under 4 meV more in the first or 8 meV in the second, and that gain is counted. One that runs out of steps may have up to 50 meV left. The size correction (after Kumagai and Oba) uses a static permittivity of 17.3 to 18.5 by axis. Of two sites it is on the one that is lowest at a charge of 0, by 0.07 eV in PBEsol. Its other charges were started only there, and on another site its levels may differ.", "Aligned by the mean electrostatic potential, HSE06's valence-band top lies 0.54 eV below r²SCAN's, and its conduction-band bottom 0.11 eV above r²SCAN's, whose gap is 2.89 eV with the supercell's settings. Unless it is said below, a deep level stays put while those edges move, so its depth changes by that edge's shift.", "At a charge of 0, it has 7 N at 2.43 to 3.08 Å and 1 Li at 2.98 Å, where La had 7 N at 2.51 to 2.98 Å and 1 Li at 3.01 Å. At a charge of +1 the defect has the localised hole. 41% of its orbital is on one N, with 23% in all on two more N nearby. The first N's bond to Si, of 1.73 Å, lengthens by 0.03 Å, its 3 bonds to Li, of 2.05 to 2.18 Å, lengthen by between 0.01 and 0.07 Å, and its 2 bonds to La, of 2.52 to 2.61 Å, lengthen by between 0.05 and 0.11 Å.", "The following capture's numbers are only for information, and aren't settled, since the energy of one of its two charges isn't. At a charge of +1 the defect can capture an electron from the conduction-band bottom, which frees 3.20 eV. The atoms then move, by 1.9 amu^½ Å in mass-weighted distance, and give 0.49 eV to phonons, so the emission peaks at 2.72 eV. Of that relaxation, 0.19 eV is the correction for the cell's size, mostly for the ions' polarisation beyond it. The motion and its forces are only those within the cell. By the forces that set off that motion, the phonons' mean energy is 66 meV, and so the Huang–Rhys factor is 7.4. That makes the band 0.42 eV wide at half its height in the cold, and 0.46 eV at 300 K. The two states' parabolas cross 3.8 eV up, which is the classical barrier to capture without light. Any error in HSE06's gap passes into these energies.", "The 4f electrons of Tb are held in the core, so any band edge, level or trapping that they would bring is left out. Much of the conduction-band bottom lies on La, whose 4f levels r²SCAN misplaces, so the defect's levels are less sure than usual.", "A hole traps itself beside it by 0.34 eV, and in the perfect crystal by perhaps 0.30 eV, so the defect hardly binds it, and the energy and levels at a charge of +1 aren't counted.", "These numbers aren't settled, and are only for information. With the Fermi level at the valence-band top, the formation energy came out at −0.10 eV at a charge of +1. A localised carrier's energy is from an orbital of the distorted cell without it, and moves with its band edge from r²SCAN to HSE06. Counted from the valence-band top, the runs put the level (+1/0) at 0.34 eV."]}, "run_times": {"this_property": ["Our DFT code, r²SCAN single point (52 atoms, 12 k-points): 20 s on 4 vCPUs (Intel Xeon).", "Our DFT code, HSE06 single point with band energies (52 atoms, 12 k-points, bands at 2 k-points): 3.7 min on 32 vCPUs (Intel Xeon).", "Our DFT code, r²SCAN single point with band energies (52 atoms, 32 k-points, bands at 4 k-points): 20 s on 16 vCPUs (Intel Xeon).", "Our DFT code, r²SCAN DFPT Γ-point phonons, permittivity and Born charges with their ground state (52 atoms, 24 k-points, further k-points of its own for the field's response): 1.8 min on 16 vCPUs (AMD EPYC).", "pydefect, finite-size charge corrections, 21 runs: 2 to 9 s each on 4 vCPUs (AMD EPYC), summing to 87 s.", "Its runs, timed or not, include those on the perfect crystal, and any on an element, but not those behind its hull of competing phases."]}}